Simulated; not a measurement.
{"formula": "BaPr2CuO5", "space_group": "P4/mbm", "property": "effective masses", "method": {"name": "r²SCAN without spin–orbit coupling or phonons, as the bare bands' conductivity masses, averaged over each edge's carriers at 300 K", "program": "Our DFT code and BoltzTraP2 26.3.1", "known_error": "We have no test on magnets or on bands as narrow as its electrons' and holes', whose masses depend strongly on the functional, and whose real carriers often hop as small polarons."}, "notes": ["A carrier's mass is the harmonic mean over directions.", "The distance to the next band is the least at one k-point, among the states within 0.1 eV of the edge.", "A density-of-states mass is that of one band with both spins which would hold as many carriers.", "Real 4f levels, which are left out, can lie within the gap, and then take the place of a band edge.", "The moments are held in their order, which a real crystal may have lost at 300 K. Another order, even of nearly the same energy, can halve or double a heavy mass.", "Coordinates of k are in the reciprocal axes of the conventional cell.", "The remaining notes are on the crystal's structure and ground state.", "Pr is calculated as trivalent, with its 4f electrons held in the core, so their moment and levels are left out. Its PAW file is pslibrary's, regenerated with an added f projector that was set by agreement with VASP.", "Pr's filled 4f level can really lie above the anions' bands, and narrow the gap greatly.", "r²SCAN can choose the wrong magnetic order, or give one to a crystal that really has none."], "caution": "Some of these results are doubtful; see the notes after them.", "values": {"electron_mass_mₑ": 8.9, "electron_masses_by_direction_mₑ": {"in the ab plane": 10, "along c": 7.3}, "electron_density_of_states_mass_mₑ": 11, "effective_density_of_conduction_states_at_300_K_per_cm3": 9.1e+20, "conduction_bottom_at": "near k = (0.3, 0.27, 0.5)", "distance_to_the_next_conduction_band_of_its_spin_eV": 0.0, "distance_to_the_conduction_bottom_of_the_other_spin_eV": 0.78, "hole_mass_mₑ": 6.5, "hole_masses_by_direction_mₑ": {"in the ab plane": 17, "along c": 2.9}, "hole_density_of_states_mass_mₑ": 8.6, "effective_density_of_valence_states_at_300_K_per_cm3": 6.4e+20, "valence_top_at": "M", "distance_to_the_next_valence_band_of_its_spin_eV": 0.0, "distance_to_the_valence_top_of_the_other_spin_eV": 0.9}, "structure": {"cell": {"a": 6.778, "c": 5.845}, "sites": [["Ba", "2a", 0, 0, 0], ["Pr", "4h", 0.1723, 0.6723, 0.5], ["Cu", "2d", 0, 0.5, 0], ["O", "2b", 0, 0, 0.5], ["O", "8k", 0.3616, 0.8616, 0.2396]], "relaxed_in": "r²SCAN", "starting_structure": "a calculated one from the Materials Project"}, "ground_state": {"method": "r²SCAN", "program": "our DFT code", "energy_above_hull_meV_per_atom": 0, "magnetic_order_without_4f_moments": "ferromagnetic", "kind_of_order_is_decided_in_this_method": false}, "notes_on_the_results": {"notes": ["Two bands of one spin meet at the valence top.", "The gap of these bands, 1.55 eV, is well under HSE06's, 3.60, but HSE06 can overstate the gaps of such compounds, so either may be the nearer.", "The remaining notes are on the crystal's structure and ground state.", "The magnetic order is undecided, since the lowest states are too close to rank with confidence.", "The gap depends on the order: in r²SCAN and on the same k-points, another state, with opposed spins and no net moment, has a gap that is 0.11 eV wider.", "Without a U, the gap in r²SCAN of a compound with moments on an open d shell can be several times too narrow."]}, "run_times": {"this_property": ["Our DFT code, r²SCAN single point with band energies, 5 runs (18 atoms, 144 k-points, spin-polarised): from 18 s (bands at 30 k-points) to 42 s (bands at 320 k-points) on 16 vCPUs (AMD EPYC), summing to 2.6 min.", "Our DFT code, r²SCAN single point with band energies (18 atoms, 144 k-points, bands at 1 k-point, spin-polarised): 44 s on 4 vCPUs (AMD EPYC).", "BoltzTraP2, band interpolation and Boltzmann transport (18 atoms, 4 bands, 227 irreducible k-points): 3 s on 4 vCPUs (AMD EPYC).", "Together these used 45 vCPU-minutes."]}}